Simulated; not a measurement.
{"material": "amorphous Lu₂O₃ on GaAs", "family": "amorphous insulators on silicon, germanium and other cubic channels", "design": {"channel": "GaAs", "host": "Lu", "guest": null, "share": 0.5, "nitrogen": 0}, "what": "one periodic stack of amorphous Lu₂O₃ and GaAs(001), with two interfaces", "formula": "Ga48Lu50As40O87", "method": "A stack is periodic, with two abrupt interfaces on GaAs(001), and has no native oxide, interlayer, hydrogen or fixed charge. Both of the channel's faces end in Ga. The insulator has just enough extra anions to take the electrons of the faces' cut bonds. The insulator was melted and quenched between the faces by the learned potential PET-MAD, with every mass set to 25 u, under restraints that keep the channel whole, its back bonds free of anions, the anions apart and the film unpolarised. Then r²SCAN relaxed it for up to about eight steps at one k-point, with the channel's inner planes held, and lined up the two sides by the potentials at their atoms. The insulator's edges are medians over 6 cells of the glass alone, which PET-MAD quenched and r²SCAN relaxed. They are from PBE0 with 1/ε∞ of exact exchange, in one snapshot of PET-MAD's zero-point and 300 K vibrations. The channel's edges are HSE06's at r²SCAN's lattice, with the valence edge raised as spin–orbit coupling raises r²SCAN's. The code is our DFT code, but for the channel's lattice and spin–orbit shift and the glass's ε∞, which are VASP's.", "check_against_measurements": {"summary": "This method failed its check, against internal photoemission from one group on 12 channels and photoemission from seven groups on silicon. Between channels, a change in the insulator's conduction edge over the channel's valence edge was 0.68 eV off (root mean square), where 0.5 was allowed and predicting no change gives 0.70. A change of insulator was 0.69 eV off for electrons, against 0.64, and 0.87 for holes, against 0.92. Without silica, both were about twice as far off as predicting no change. Against internal photoemission, the conduction edges of insulators other than silica lay 0.5 eV too low on silicon, on average, and 0.5 eV too high on germanium. Barriers for holes were 0.7 eV too high on average, and Al₂O₃'s and HfO₂'s on silicon 0.9 to 2.3 eV too high. Nine of the alloy channels weren't compared, SiGe among them. The channel's gap, which the barrier for electrons subtracts, is unchecked, as are the density, the permittivity and the bonds.", "properties": {}}, "caveats": ["The potential feels no long-range field, and it sets where the ions near the interface end up, and so the interface's dipole. Melting eight pairs again in r²SCAN moved their mean barriers by up to 0.7 eV, and the standard errors leave that out.", "A stack has a gap if r²SCAN gives it over 0.3 eV at its one k-point. The others are averaged in, and the mean is unsound if they are the majority.", "By our own rule, a cell is partly crystallised if its cations' strongest Bragg peak is over half a perfect crystal's. Glassy ones have 0.15 to 0.4 of it, and some lie between.", "The hybrid's gaps of these glasses can miss those of real films by about 2 eV either way. Silica's is 9.9 eV against a measured 8.9 (Afanas'ev and Stesmans, 2000)."], "this_stack": {"electron_barrier_ev": 1.925, "hole_barrier_ev": 2.338, "r2scan_gap_at_one_k_point_ev": 1.781}, "mean_of_all_stacks": {"electron_barrier_ev": 1.903, "hole_barrier_ev": 2.36, "percent_with_a_gap": 100.0}, "partly_crystallised": false, "strongest_bragg_peak_of_the_cations": 0.417, "mean_atom_of_the_channel_faces": {"bonds_to_insulator_anions": 1.938, "bonds_to_insulator_cations": 0.0, "bonds_along_the_face": 0.0, "share_with_under_four_bonds": 0.125}, "largest_force_left_ev_angstrom": 0.048, "quench_ps": 13.8, "structure_from_learned_potential": {"lattice_angstrom": [[11.336, 0.0, 0.0], [0.0, 11.336, 0.0], [0.0, 0.0, 30.929]], "sites_fractional": [["Ga", 0.03, 0.004, 0.4581], ["Ga", 0.2351, 0.2349, 0.451], ["Ga", 0.9802, 0.5128, 0.4664], ["Ga", 0.2923, 0.787, 0.4445], ["Ga", 0.4755, 0.9979, 0.4567], ["Ga", 0.7994, 0.2623, 0.4552], ["Ga", 0.5909, 0.4833, 0.4746], ["Ga", 0.7369, 0.7416, 0.4566], ["As", 0.1242, 0.3936, 0.417], ["As", 0.3735, 0.1268, 0.4063], ["As", 0.1262, 0.8704, 0.4084], ["As", 0.3956, 0.6127, 0.4209], ["As", 0.644, 0.3669, 0.4128], ["As", 0.8884, 0.1123, 0.4106], ["As", 0.6154, 0.8763, 0.4138], ["As", 0.8718, 0.6271, 0.4118], ["Ga", 0.0071, 0.2564, 0.3679], ["Ga", 0.2496, 0.0001, 0.3631], ["Ga", 0.9964, 0.7464, 0.3651], ["Ga", 0.2561, 0.5076, 0.3697], ["Ga", 0.5024, 0.2526, 0.3654], ["Ga", 0.7471, 0.9976, 0.3672], ["Ga", 0.4974, 0.7458, 0.3677], ["Ga", 0.7532, 0.502, 0.3653], ["As", 0.125, 0.125, 0.3207], ["As", 0.375, 0.375, 0.3207], ["As", 0.125, 0.625, 0.3207], ["As", 0.375, 0.875, 0.3207], ["As", 0.625, 0.125, 0.3207], ["As", 0.875, 0.375, 0.3207], ["As", 0.625, 0.625, 0.3207], ["As", 0.875, 0.875, 0.3207], ["Ga", 0.0, 0.0, 0.2749], ["Ga", 0.25, 0.25, 0.2749], ["Ga", 0.0, 0.5, 0.2749], ["Ga", 0.25, 0.75, 0.2749], ["Ga", 0.5, 0.0, 0.2749], ["Ga", 0.75, 0.25, 0.2749], ["Ga", 0.5, 0.5, 0.2749], ["Ga", 0.75, 0.75, 0.2749], ["As", 0.125, 0.375, 0.2291], ["As", 0.375, 0.125, 0.2291], ["As", 0.125, 0.875, 0.2291], ["As", 0.375, 0.625, 0.2291], ["As", 0.625, 0.375, 0.2291], ["As", 0.875, 0.125, 0.2291], ["As", 0.625, 0.875, 0.2291], ["As", 0.875, 0.625, 0.2291], ["Ga", 0.0, 0.25, 0.1833], ["Ga", 0.25, 0.0, 0.1833], ["Ga", 0.0, 0.75, 0.1833], ["Ga", 0.25, 0.5, 0.1833], ["Ga", 0.5, 0.25, 0.1833], ["Ga", 0.75, 0.0, 0.1833], ["Ga", 0.5, 0.75, 0.1833], ["Ga", 0.75, 0.5, 0.1833], ["As", 0.125, 0.125, 0.1375], ["As", 0.375, 0.375, 0.1375], ["As", 0.125, 0.625, 0.1375], ["As", 0.375, 0.875, 0.1375], ["As", 0.625, 0.125, 0.1375], ["As", 0.875, 0.375, 0.1375], ["As", 0.625, 0.625, 0.1375], ["As", 0.875, 0.875, 0.1375], ["Ga", 0.9981, 0.0029, 0.0901], ["Ga", 0.2516, 0.2468, 0.0891], ["Ga", 0.0008, 0.4956, 0.0903], ["Ga", 0.2487, 0.7528, 0.0894], ["Ga", 0.4953, 0.999, 0.091], ["Ga", 0.7489, 0.255, 0.0925], ["Ga", 0.4947, 0.5029, 0.0918], ["Ga", 0.7551, 0.7481, 0.0927], ["As", 0.1285, 0.3714, 0.0416], ["As", 0.3648, 0.1121, 0.038], ["As", 0.1127, 0.8699, 0.0409], ["As", 0.3801, 0.6327, 0.0423], ["As", 0.6127, 0.3695, 0.0481], ["As", 0.8886, 0.1501, 0.046], ["As", 0.6323, 0.8784, 0.0495], ["As", 0.8721, 0.6183, 0.0446], ["Ga", 0.0268, 0.2474, 0.9865], ["Ga", 0.2154, 0.0056, 0.99], ["Ga", 0.0091, 0.7124, 0.9945], ["Ga", 0.2374, 0.5171, 0.9999], ["Ga", 0.5158, 0.2209, 0.9997], ["Ga", 0.7481, 0.0271, 0.0116], ["Ga", 0.5409, 0.7354, 0.0014], ["Ga", 0.7248, 0.5066, 0.0037], ["Lu", 0.0336, 0.5152, 0.6957], ["Lu", 0.727, 0.5379, 0.6507], ["Lu", 0.4232, 0.1237, 0.8643], ["O", 0.4816, 0.5125, 0.7944], ["Lu", 0.4708, 0.9388, 0.5766], ["O", 0.178, 0.0295, 0.6452], ["O", 0.0589, 0.9389, 0.5128], ["O", 0.7804, 0.5964, 0.8773], ["O", 0.5321, 0.3046, 0.8514], ["O", 0.6479, 0.1306, 0.9801], ["O", 0.0507, 0.4721, 0.8697], ["O", 0.3743, 0.3483, 0.5886], ["Lu", 0.3693, 0.3495, 0.8091], ["Lu", 0.5152, 0.1551, 0.7345], ["Lu", 0.949, 0.7985, 0.5395], ["Lu", 0.8956, 0.7508, 0.868], ["Lu", 0.6288, 0.6921, 0.9071], ["O", 0.2974, 0.8731, 0.5736], ["O", 0.0373, 0.5322, 0.6221], ["O", 0.9857, 0.9347, 0.8774], ["Lu", 0.3042, 0.6282, 0.7149], ["O", 0.5274, 0.8113, 0.9484], ["Lu", 0.3527, 0.9658, 0.6797], ["O", 0.2086, 0.9173, 0.7229], ["Lu", 0.1737, 0.5937, 0.9048], ["O", 0.44, 0.9799, 0.7387], ["O", 0.3012, 0.2666, 0.8773], ["O", 0.6873, 0.0965, 0.6965], ["Lu", 0.9194, 0.7712, 0.6504], ["O", 0.7516, 0.8539, 0.6624], ["O", 0.0895, 0.4162, 0.5376], ["O", 0.1941, 0.4752, 0.733], ["Lu", 0.1156, 0.2915, 0.8727], ["O", 0.8925, 0.3794, 0.4829], ["Lu", 0.6471, 0.4734, 0.8386], ["Lu", 0.5786, 0.7872, 0.6829], ["O", 0.765, 0.3501, 0.8691], ["O", 0.9038, 0.3078, 0.5777], ["O", 0.655, 0.6253, 0.4916], ["O", 0.9977, 0.6133, 0.7605], ["O", 0.2831, 0.4755, 0.9452], ["O", 0.8473, 0.6937, 0.5878], ["O", 0.6386, 0.6224, 0.9755], ["Lu", 0.2352, 0.0312, 0.5271], ["O", 0.1415, 0.6874, 0.6864], ["O", 0.9493, 0.3576, 0.7216], ["O", 0.404, 0.4882, 0.6839], ["O", 0.6317, 0.616, 0.7038], ["O", 0.1805, 0.1654, 0.7364], ["Lu", 0.7208, 0.0027, 0.5252], ["O", 0.8069, 0.9574, 0.9627], ["O", 0.3767, 0.7695, 0.672], ["O", 0.2127, 0.9237, 0.937], ["O", 0.96, 0.8651, 0.713], ["Lu", 0.796, 0.9618, 0.7279], ["Lu", 0.6576, 0.8798, 0.8172], ["O", 0.7956, 0.1804, 0.5072], ["O", 0.7531, 0.1302, 0.8945], ["O", 0.8695, 0.6171, 0.6847], ["O", 0.0499, 0.8304, 0.6029], ["O", 0.171, 0.3503, 0.8058], ["O", 0.4699, 0.0404, 0.9226], ["O", 0.0758, 0.6977, 0.8492], ["O", 0.3157, 0.2136, 0.501], ["O", 0.7633, 0.0324, 0.7942], ["Lu", 0.4616, 0.2323, 0.5397], ["O", 0.6852, 0.3777, 0.6795], ["O", 0.2886, 0.5055, 0.8535], ["O", 0.7233, 0.5229, 0.7796], ["O", 0.1247, 0.1461, 0.5677], ["Lu", 0.0672, 0.0344, 0.7027], ["Lu", 0.6763, 0.6794, 0.5611], ["Lu", 0.011, 0.2553, 0.5265], ["Lu", 0.7194, 0.0232, 0.6315], ["O", 0.9326, 0.1088, 0.7459], ["O", 0.523, 0.55, 0.8837], ["Lu", 0.9284, 0.5062, 0.5685], ["Lu", 0.4445, 0.5078, 0.6199], ["Lu", 0.7295, 0.2988, 0.5596], ["O", 0.6453, 0.1385, 0.5799], ["O", 0.1828, 0.3309, 0.6481], ["O", 0.3157, 0.968, 0.8482], ["O", 0.7864, 0.4171, 0.9597], ["Lu", 0.2857, 0.324, 0.706], ["O", 0.9125, 0.0566, 0.6561], ["O", 0.0018, 0.306, 0.9321], ["O", 0.5222, 0.7799, 0.8535], ["O", 0.8527, 0.8063, 0.803], ["O", 0.0877, 0.1, 0.9716], ["O", 0.1127, 0.1394, 0.4745], ["O", 0.5272, 0.9459, 0.6411], ["Lu", 0.2259, 0.7586, 0.6215], ["O", 0.3838, 0.1637, 0.6769], ["O", 0.5815, 0.6398, 0.6181], ["Lu", 0.0451, 0.2576, 0.7682], ["Lu", 0.3985, 0.6494, 0.8335], ["O", 0.6692, 0.826, 0.7465], ["Lu", 0.4118, 0.4054, 0.9059], ["O", 0.121, 0.6104, 0.9739], ["Lu", 0.6544, 0.9901, 0.9185], ["O", 0.0051, 0.1862, 0.8316], ["O", 0.4387, 0.326, 0.7439], ["Lu", 0.2697, 0.1836, 0.6201], ["O", 0.8088, 0.8421, 0.4953], ["Lu", 0.9819, 0.9508, 0.9445], ["Lu", 0.3877, 0.8783, 0.9106], ["O", 0.6683, 0.268, 0.7648], ["Lu", 0.8876, 0.4508, 0.9034], ["O", 0.7325, 0.8441, 0.8828], ["Lu", 0.0166, 0.021, 0.6015], ["O", 0.2946, 0.5958, 0.5997], ["O", 0.2594, 0.6845, 0.7803], ["O", 0.9699, 0.7609, 0.9387], ["O", 0.1067, 0.9318, 0.7991], ["O", 0.5832, 0.0368, 0.8454], ["Lu", 0.7928, 0.2533, 0.7136], ["O", 0.3711, 0.0956, 0.5728], ["O", 0.2877, 0.732, 0.8854], ["Lu", 0.5806, 0.454, 0.7367], ["O", 0.5369, 0.0583, 0.5064], ["Lu", 0.0927, 0.7833, 0.753], ["Lu", 0.1871, 0.4443, 0.594], ["Lu", 0.1592, 0.8656, 0.8628], ["Lu", 0.694, 0.1848, 0.8305], ["Lu", 0.1304, 0.5405, 0.8051], ["O", 0.6234, 0.8559, 0.5544], ["O", 0.3936, 0.1598, 0.7953], ["O", 0.8496, 0.9709, 0.574], ["Lu", 0.2836, 0.0148, 0.779], ["O", 0.7385, 0.4836, 0.5814], ["O", 0.9739, 0.6209, 0.5118], ["O", 0.58, 0.3745, 0.518], ["Lu", 0.8033, 0.6671, 0.752], ["Lu", 0.6956, 0.2715, 0.9321], ["O", 0.5158, 0.3049, 0.9484], ["O", 0.3445, 0.9098, 0.478], ["Lu", 0.9418, 0.0164, 0.8165]]}, "structure_after_r2scan": {"lattice_angstrom": [[11.336, 0.0, 0.0], [0.0, 11.336, 0.0], [0.0, 0.0, 30.929]], "sites_fractional": [["Ga", 0.0269, 0.0045, 0.4588], ["Ga", 0.2336, 0.2346, 0.4517], ["Ga", 0.9814, 0.5111, 0.4689], ["Ga", 0.2919, 0.7873, 0.4463], ["Ga", 0.4744, 0.9982, 0.4572], ["Ga", 0.7969, 0.2637, 0.4559], ["Ga", 0.5912, 0.4838, 0.4755], ["Ga", 0.7358, 0.7409, 0.4573], ["As", 0.1233, 0.3936, 0.4179], ["As", 0.3719, 0.1267, 0.4068], ["As", 0.126, 0.8709, 0.4093], ["As", 0.395, 0.6146, 0.4212], ["As", 0.6422, 0.3674, 0.4133], ["As", 0.8867, 0.1136, 0.4113], ["As", 0.6147, 0.8758, 0.4142], ["As", 0.8731, 0.6265, 0.413], ["Ga", 0.007, 0.2562, 0.3684], ["Ga", 0.2494, 0.9991, 0.3635], ["Ga", 0.9964, 0.7461, 0.3656], ["Ga", 0.2556, 0.5077, 0.37], ["Ga", 0.502, 0.2522, 0.3658], ["Ga", 0.7469, 0.9974, 0.3675], ["Ga", 0.4971, 0.746, 0.3678], ["Ga", 0.7535, 0.5021, 0.3661], ["As", 0.125, 0.125, 0.3207], ["As", 0.375, 0.375, 0.3207], ["As", 0.125, 0.625, 0.3207], ["As", 0.375, 0.875, 0.3207], ["As", 0.625, 0.125, 0.3207], ["As", 0.875, 0.375, 0.3207], ["As", 0.625, 0.625, 0.3207], ["As", 0.875, 0.875, 0.3207], ["Ga", 0.0, 0.0, 0.2749], ["Ga", 0.25, 0.25, 0.2749], ["Ga", 0.0, 0.5, 0.2749], ["Ga", 0.25, 0.75, 0.2749], ["Ga", 0.5, 0.0, 0.2749], ["Ga", 0.75, 0.25, 0.2749], ["Ga", 0.5, 0.5, 0.2749], ["Ga", 0.75, 0.75, 0.2749], ["As", 0.125, 0.375, 0.2291], ["As", 0.375, 0.125, 0.2291], ["As", 0.125, 0.875, 0.2291], ["As", 0.375, 0.625, 0.2291], ["As", 0.625, 0.375, 0.2291], ["As", 0.875, 0.125, 0.2291], ["As", 0.625, 0.875, 0.2291], ["As", 0.875, 0.625, 0.2291], ["Ga", 0.0, 0.25, 0.1833], ["Ga", 0.25, 0.0, 0.1833], ["Ga", 0.0, 0.75, 0.1833], ["Ga", 0.25, 0.5, 0.1833], ["Ga", 0.5, 0.25, 0.1833], ["Ga", 0.75, 0.0, 0.1833], ["Ga", 0.5, 0.75, 0.1833], ["Ga", 0.75, 0.5, 0.1833], ["As", 0.125, 0.125, 0.1375], ["As", 0.375, 0.375, 0.1375], ["As", 0.125, 0.625, 0.1375], ["As", 0.375, 0.875, 0.1375], ["As", 0.625, 0.125, 0.1375], ["As", 0.875, 0.375, 0.1375], ["As", 0.625, 0.625, 0.1375], ["As", 0.875, 0.875, 0.1375], ["Ga", 0.9992, 0.0018, 0.09], ["Ga", 0.2516, 0.2461, 0.0893], ["Ga", 0.0007, 0.4958, 0.0904], ["Ga", 0.2484, 0.7528, 0.0898], ["Ga", 0.4934, 0.0002, 0.0912], ["Ga", 0.7488, 0.2549, 0.0928], ["Ga", 0.494, 0.5032, 0.0922], ["Ga", 0.7547, 0.7483, 0.0928], ["As", 0.1267, 0.3702, 0.043], ["As", 0.3613, 0.1099, 0.039], ["As", 0.1125, 0.8672, 0.0419], ["As", 0.3787, 0.6321, 0.0436], ["As", 0.6109, 0.3683, 0.0497], ["As", 0.8879, 0.149, 0.0469], ["As", 0.6305, 0.8792, 0.0508], ["As", 0.87, 0.6171, 0.0453], ["Ga", 0.0232, 0.2449, 0.9882], ["Ga", 0.2124, 0.0022, 0.9901], ["Ga", 0.0062, 0.7133, 0.9955], ["Ga", 0.2341, 0.5172, 0.0019], ["Ga", 0.5124, 0.2201, 0.002], ["Ga", 0.7444, 0.0283, 0.0129], ["Ga", 0.5393, 0.7353, 0.0036], ["Ga", 0.7224, 0.5032, 0.0049], ["Lu", 0.0301, 0.5154, 0.6951], ["Lu", 0.7227, 0.538, 0.6521], ["Lu", 0.4177, 0.122, 0.8662], ["O", 0.4785, 0.5096, 0.7966], ["Lu", 0.4637, 0.9341, 0.5771], ["O", 0.1728, 0.033, 0.6466], ["O", 0.056, 0.9406, 0.5139], ["O", 0.7774, 0.5942, 0.8807], ["O", 0.5303, 0.3025, 0.855], ["O", 0.6445, 0.1324, 0.9822], ["O", 0.0464, 0.472, 0.8712], ["O", 0.3725, 0.3469, 0.5885], ["Lu", 0.3653, 0.3484, 0.8101], ["Lu", 0.5089, 0.155, 0.7342], ["Lu", 0.9465, 0.7995, 0.5405], ["Lu", 0.89, 0.7486, 0.8687], ["Lu", 0.6248, 0.6895, 0.9095], ["O", 0.2907, 0.8698, 0.5757], ["O", 0.0394, 0.5341, 0.6213], ["O", 0.9787, 0.9343, 0.8781], ["Lu", 0.2992, 0.6277, 0.7159], ["O", 0.5232, 0.8096, 0.9509], ["Lu", 0.3458, 0.9653, 0.6802], ["O", 0.2026, 0.917, 0.724], ["Lu", 0.1689, 0.5929, 0.9064], ["O", 0.4329, 0.9818, 0.7395], ["O", 0.2972, 0.2656, 0.8795], ["O", 0.6817, 0.0985, 0.6972], ["Lu", 0.9125, 0.775, 0.6513], ["O", 0.7445, 0.855, 0.6634], ["O", 0.0848, 0.4191, 0.5351], ["O", 0.188, 0.4746, 0.7338], ["Lu", 0.113, 0.2925, 0.8736], ["O", 0.8856, 0.3824, 0.4843], ["Lu", 0.6444, 0.4711, 0.8399], ["Lu", 0.5725, 0.7858, 0.6829], ["O", 0.7637, 0.3476, 0.8696], ["O", 0.9038, 0.3104, 0.5783], ["O", 0.6539, 0.6259, 0.4929], ["O", 0.993, 0.6136, 0.7608], ["O", 0.2811, 0.4778, 0.9476], ["O", 0.8437, 0.6946, 0.5888], ["O", 0.6369, 0.6218, 0.9784], ["Lu", 0.2318, 0.0331, 0.5265], ["O", 0.1367, 0.6877, 0.6877], ["O", 0.9449, 0.3589, 0.7223], ["O", 0.4005, 0.4886, 0.6849], ["O", 0.6284, 0.6162, 0.7055], ["O", 0.1762, 0.1661, 0.7382], ["Lu", 0.7194, 0.0014, 0.525], ["O", 0.8016, 0.9548, 0.9649], ["O", 0.37, 0.7686, 0.6727], ["O", 0.2097, 0.9224, 0.9374], ["O", 0.9523, 0.8652, 0.715], ["Lu", 0.7882, 0.963, 0.7286], ["Lu", 0.6519, 0.8777, 0.8186], ["O", 0.7979, 0.1803, 0.5079], ["O", 0.7499, 0.1293, 0.8963], ["O", 0.8666, 0.6177, 0.6849], ["O", 0.0448, 0.8319, 0.6043], ["O", 0.168, 0.3512, 0.8074], ["O", 0.4651, 0.0393, 0.9248], ["O", 0.0709, 0.6969, 0.8502], ["O", 0.3145, 0.2105, 0.5015], ["O", 0.7583, 0.0297, 0.7959], ["Lu", 0.4623, 0.2296, 0.5399], ["O", 0.6814, 0.3789, 0.6814], ["O", 0.2851, 0.5047, 0.8562], ["O", 0.7196, 0.5236, 0.7812], ["O", 0.1222, 0.1491, 0.5682], ["Lu", 0.061, 0.0351, 0.7037], ["Lu", 0.6729, 0.6799, 0.5624], ["Lu", 0.0072, 0.2554, 0.526], ["Lu", 0.7129, 0.0237, 0.6316], ["O", 0.9272, 0.1108, 0.7476], ["O", 0.5206, 0.5487, 0.8853], ["Lu", 0.9251, 0.5084, 0.5693], ["Lu", 0.4421, 0.5058, 0.6207], ["Lu", 0.7297, 0.2995, 0.5595], ["O", 0.6418, 0.1426, 0.5804], ["O", 0.1815, 0.3331, 0.6476], ["O", 0.3095, 0.9687, 0.8491], ["O", 0.7815, 0.4117, 0.9611], ["Lu", 0.2806, 0.3254, 0.7061], ["O", 0.9074, 0.054, 0.6574], ["O", 0.0031, 0.3066, 0.9343], ["O", 0.5138, 0.7814, 0.8569], ["O", 0.841, 0.799, 0.8048], ["O", 0.0838, 0.0971, 0.9743], ["O", 0.111, 0.1392, 0.4752], ["O", 0.5208, 0.9453, 0.6417], ["Lu", 0.2185, 0.7522, 0.6222], ["O", 0.3784, 0.1639, 0.6779], ["O", 0.5771, 0.642, 0.6199], ["Lu", 0.0411, 0.2601, 0.769], ["Lu", 0.3936, 0.6478, 0.8348], ["O", 0.6612, 0.8271, 0.7474], ["Lu", 0.4068, 0.4057, 0.9074], ["O", 0.1173, 0.6096, 0.9764], ["Lu", 0.6502, 0.9888, 0.9197], ["O", 0.0021, 0.1872, 0.833], ["O", 0.4332, 0.3263, 0.7446], ["Lu", 0.2677, 0.1837, 0.62], ["O", 0.8063, 0.8423, 0.496], ["Lu", 0.9754, 0.9522, 0.9447], ["Lu", 0.3871, 0.8745, 0.9105], ["O", 0.6637, 0.2698, 0.7665], ["Lu", 0.8839, 0.447, 0.9048], ["O", 0.7271, 0.8412, 0.8847], ["Lu", 0.0131, 0.0229, 0.6022], ["O", 0.2926, 0.5927, 0.5999], ["O", 0.2553, 0.6815, 0.7817], ["O", 0.9677, 0.7631, 0.9403], ["O", 0.1007, 0.9317, 0.8002], ["O", 0.5794, 0.0348, 0.8481], ["Lu", 0.7881, 0.2543, 0.7152], ["O", 0.3692, 0.0934, 0.573], ["O", 0.2821, 0.7309, 0.8868], ["Lu", 0.5764, 0.4543, 0.7381], ["O", 0.5383, 0.0602, 0.506], ["Lu", 0.0872, 0.7836, 0.7538], ["Lu", 0.1857, 0.4414, 0.5918], ["Lu", 0.154, 0.8652, 0.8639], ["Lu", 0.6886, 0.1825, 0.832], ["Lu", 0.1241, 0.5416, 0.8059], ["O", 0.6217, 0.8573, 0.5564], ["O", 0.3916, 0.1597, 0.797], ["O", 0.845, 0.9712, 0.5753], ["Lu", 0.2777, 0.0179, 0.7797], ["O", 0.7341, 0.4841, 0.5831], ["O", 0.9703, 0.6231, 0.513], ["O", 0.5796, 0.3754, 0.5188], ["Lu", 0.7979, 0.6669, 0.7526], ["Lu", 0.6843, 0.272, 0.9319], ["O", 0.5068, 0.3078, 0.952], ["O", 0.3441, 0.9106, 0.4797], ["Lu", 0.9385, 0.0194, 0.8174]]}, "definitions": "The barrier for holes is the channel's valence edge less the insulator's, and that for electrons is the insulator's conduction edge less the channel's. By our own rule, the glass's valence edge passes over one filled level for every 20 anions, which in oxides usually puts it 0.2 to 0.7 eV under the highest, and with nitrogen can put it further. Its conduction edge passes over up to as many empty levels that are spread over fewer than ten atoms.", "run_times": ["r²SCAN and HSE06 on the channel's crystal in our DFT code (8 atoms): 46 s on 16 vCPUs (Intel Xeon).", "melt, quench and vibrations of the glass with PET-MAD, 6 runs (100 atoms): 776 to 1,995 s each on 4 vCPUs (AMD EPYC, Intel Xeon).", "r²SCAN relaxation of the glass in our DFT code, 6 runs (100 atoms): 135 to 831 s each on 16 vCPUs (AMD EPYC).", "levels of the glass in our DFT code, once with HSE06 and twice with dielectric-dependent PBE0, 6 runs (100 atoms): 531 to 915 s each on 16 vCPUs (AMD EPYC, Intel Xeon).", "melt and quench of the insulator on the channel with PET-MAD, 10 runs (225 atoms): 947 to 2,657 s each on 16 vCPUs (AMD EPYC).", "r²SCAN relaxation of the stack in our DFT code, 10 runs (225 atoms): 284 to 628 s each on 16 vCPUs (AMD EPYC, Intel Xeon)."]}